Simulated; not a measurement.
{"formula": "PdAu2Sn3", "space_group": "R-3c", "property": "Bader charges", "method": {"name": "r²SCAN, with Bader's analysis of the density", "program": "our DFT code", "known_error": "In our tests on over 100 crystals, our DFT code's and VASP's mean charges of an element differed by 0.01 e in the median, and by about 0.3 e at most, in perchlorates, where our DFT code's match a calculation with all the electrons."}, "notes": ["A Bader charge is not an oxidation state: in a salt it's usually smaller, and in an alloy it also counts how the atoms share the space.", "Our own script averages the atoms' charges, and gives any maximum of the density on a bond between two like atoms of a non-metal or metalloid to those atoms.", "Electrons between the atoms, as in an electride, count as an atom's unless the density has a maximum there.", "The values leave out spin–orbit coupling."], "values": {"mean_charges_e": {"Pd": -0.56, "Au": -0.74, "Sn": 0.68}, "mean_basin_volumes_Å3": {"Pd": 20.2, "Au": 23.3, "Sn": 21.4}}, "structure": {"cell": {"a": 7.336, "c": 16.865}, "sites": [["Pd", "6b", 0, 0, 0], ["Au", "12c", 0, 0, 0.1676], ["Sn", "18e", 0.3435, 0, 0.25]], "relaxed_in": "r²SCAN", "starting_structure": "a calculated one from the Alexandria database"}, "ground_state": {"method": "r²SCAN", "program": "our DFT code", "energy_above_hull_meV_per_atom": 8, "magnetic_order": "none"}, "run_times": {"this_property": ["Our DFT code, r²SCAN single point with Bader charges (12 atoms, 7×7×7 k-mesh): 34 s on 4 vCPUs (AMD EPYC)."]}}